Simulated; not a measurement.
{"formula": "CsCuCrF6", "space_group": "Imma", "property": "magnetic ground state among collinear orders", "method": {"name": "r²SCAN+U (U = 3 eV on Cu and 1 eV on Cr)", "program": "dft", "known_error": "On oxides and halides with a U in our tests, it told rightly whether a magnet has a net moment or is an antiferromagnet in 158 of 184, missed measured ordered moments by 0.3 μB on average, and gave an order to 10 of 11 that really have none. Its competing phases and elements may have used any of our builds. Put on one zero, their energies agreed within 0.13 meV per atom in nine of ten, but about one magnetic run in fifty ended in another state."}, "notes": ["The moments are spins alone, and a site's is that within a sphere whose radius is about 0.4 of its atom's shortest bond.", "A label such as F1 counts that element's sites, in the structure's order.", "In our tests on five chlorides and bromides, the gap in r²SCAN with a U was up to 1.5 eV too narrow. We have tested no fluoride, whose gap may be several eV too narrow."], "caution": "Some of these results are doubtful; see the notes after them.", "structure": {"cell": {"a": 7.083, "b": 7.376, "c": 10.542}, "sites": [["Cs", "4e", 0, 0.25, 0.6197], ["Cu", "4c", 0.25, 0.25, 0.25], ["Cr", "4a", 0, 0, 0], ["F", "4e", 0, 0.25, 0.3142], ["F", "4e", 0, 0.25, 0.9436], ["F", "16j", 0.1922, 0.0453, 0.1212]], "relaxed_in": "r²SCAN+U (U = 3 eV on Cu and 1 eV on Cr)", "starting_structure": "a calculated one from the Materials Project"}, "values": {"magnetic_order": "antiferromagnetic", "kind_of_order_is_decided_in_this_method": true, "net_moment_μB_per_formula_unit": 0.0, "site_moments_μB": {"Cu": [0.82, -0.82], "Cr": [2.39, -2.39], "F1": [0.09, -0.09, 0.0]}, "list_of_orders": [{"order": "the ground state's order (spins opposed in half of the Cu–Cu pairs at 3.54 Å, 3/4 of the Cr–Cu pairs at 3.67 Å and half of the Cr–Cr pairs at 3.69 Å)", "energy_meV_per_magnetic_atom": -7.2}, {"order": "spins opposed in half of the Cu–Cu pairs at 3.54 Å, 3/4 of the Cr–Cu pairs at 3.67 Å and none of the Cr–Cr pairs at 3.69 Å", "energy_meV_per_magnetic_atom": -7.0}, {"order": "spins opposed in half of the Cu–Cu pairs at 3.54 Å, half of the Cr–Cu pairs at 3.67 Å and all of the Cr–Cr pairs at 3.69 Å", "energy_meV_per_magnetic_atom": -6.5}, {"order": "Cr opposed to Cu (spins opposed in none of the Cu–Cu pairs at 3.54 Å, all of the Cr–Cu pairs at 3.67 Å and none of the Cr–Cr pairs at 3.69 Å)", "energy_meV_per_magnetic_atom": -4.1}, {"order": "parallel spins", "energy_meV_per_magnetic_atom": 0}]}, "ground_state": {"method": "r²SCAN+U", "program": "dft", "energy_above_hull_meV_per_atom": 0}, "notes_on_the_results": {"notes": ["By their coarse meshes of k-points, the list's energies can be several meV off.", "Spins are opposed in half of the Cu–Cu pairs at 3.54 Å and in 3/4 of the Cr–Cu pairs at 3.67 Å. The pairs that F bridges at over 140° are Cr–F–Cr at 3.69 Å (144°), half opposed.", "This is the lowest state found from 15 collinear starts. The list's distances and energies, per Cu or Cr atom, are from rougher runs with fewer k-points, on the structure relaxed from parallel spins. With the two compared states relaxed and with the full k-points, this state lies 7.5 meV per Cu or Cr atom below parallel spins. The list leaves out further states, from −5.1 up.", "In its magnetic order, a distortion shifts atoms by up to 0.01 Å, which is averaged out in the structure that is given.", "The electrons with a U may settle in several states, and this is the lowest that a search found in this cell."]}}